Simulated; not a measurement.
{"formula": "Ga3UI7", "space_group": "Cm", "property": "magnetic ground state among collinear orders", "method": {"name": "r²SCAN+U (U = 1 eV on uranium)", "program": "dft", "known_error": "On oxides and halides of Ce and uranium we have tested it on only two measured magnets, which are too few to give its error."}, "notes": ["The moments are spins alone, and a site's is that within a sphere whose radius is about 0.4 of its atom's shortest bond.", "A label such as I4 counts that element's sites, in the structure's order.", "The values with spin–orbit coupling rest on a further run, with no atom moved and the spins started along c. All the others leave it out. A small change in an actinide's spin doesn't show that the coupling matters little.", "The moments on uranium are the spins alone, without the orbital moment, which opposes the spin and is usually as large or larger. The real moments on uranium, and their order, may be quite different, or they may vanish.", "In our tests on UO₂, CeO₂ and CeF₃, the gap in r²SCAN+U was about 1 to 3 eV too narrow (against the measured gaps in Chen and Kaltsoyannis, J. Phys. Chem. C 126, 11426, 2022; Lukens et al., Chemical Science, 2023; and Itoh et al., Journal of Luminescence, 2009)."], "caution": "Some of these results are doubtful; see the notes after them.", "values": {"magnetic_order": "ferromagnetic", "kind_of_order_is_decided_in_this_method": false, "net_moment_μB_per_formula_unit": 2.0, "magnetisation_T": 0.048, "site_moments_μB": {"U": 2.12, "I4": -0.04, "I5": -0.05}, "with_spin_orbit": {"sizes_of_spin_moments_μB": {"U": 1.99}, "net_spin_moment_μB_per_formula_unit": 1.92}, "without_it_on_the_same_k_points": {"sizes_of_spin_moments_μB": {"U": 2.12}, "net_spin_moment_μB_per_formula_unit": 2.0}, "list_of_orders": [{"order": "spins opposed in none of the U–U pairs at 8.04 Å and all at 8.61 Å", "energy_meV_per_magnetic_atom": 0.0}, {"order": "parallel spins", "energy_meV_per_magnetic_atom": 0}, {"order": "spins opposed in half of the U–U pairs at 8.04 Å and all at 8.61 Å", "energy_meV_per_magnetic_atom": 0.1}, {"order": "spins opposed in half of the U–U pairs at 8.04 Å and none at 8.61 Å", "energy_meV_per_magnetic_atom": 0.1}, {"order": "spins opposed in all of the U–U pairs at 8.04 Å and all at 8.61 Å", "energy_meV_per_magnetic_atom": 0.2}]}, "structure": {"cell": {"a": 12.899, "b": 9.592, "c": 8.607, "beta": 115.27}, "sites": [["Ga", "2a", 0, 0, 0], ["Ga", "4b", -0.0523, 0.2774, 0.4183], ["U", "2a", 0.5456, 0, -0.0033], ["I", "2a", 0.3516, 0, 0.1407], ["I", "2a", 0.6085, 0, 0.6771], ["I", "2a", 0.8267, 0, 0.1458], ["I", "4b", 0.1307, 0.2612, 0.2647], ["I", "4b", 0.3867, 0.2253, 0.775]], "relaxed_in": "r²SCAN+U (U = 1 eV on uranium)", "starting_structure": "a calculated one from the Alexandria database"}, "ground_state": {"method": "r²SCAN+U", "program": "dft", "energy_above_hull_meV_per_atom": 146}, "notes_on_the_results": {"notes": ["By their coarse meshes of k-points, the list's energies can be several meV off.", "The crystal's relaxation moved far from the starting structure.", "The magnetic order is undecided, since the lowest states are too close to rank with confidence. One of them has opposed spins and no net moment, and the values are for another. The spins lie 8.0 Å or more apart and hardly couple, so they would be paramagnetic at all but the lowest temperatures.", "This is the lowest state found from seven collinear starts. The list's distances and energies, per U, are from rougher runs with fewer k-points, on the structure relaxed from parallel spins. With the full k-points, and relaxed only where that promised a gain, the best other state lies 0.1 meV per U higher. The list leaves out further states, from +0.3 up.", "The electrons with a U may settle in several states, and this is the lowest that a search found in this cell."]}}